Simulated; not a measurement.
{"formula": "La2AgAu3Zn4", "space_group": "P-4m2", "property": "optical response and colour of a metal", "method": {"name": "r²SCAN", "program": "dft", "known_error": "In our tests on 21 metals, its reflectance near 633 nm missed the measured one by 4 percentage points in the median, but by 19 to 28 in copper, TiN and AuAl₂, and in an earlier test by 38 in VN."}, "notes": ["The spectrum is that of independent particles, without local fields or spin–orbit coupling. The free electrons' damping isn't calculated, but taken as 0.1 eV. The transitions between bands are smeared by 0.1 eV, and their lifetimes, which would smooth peaks and dips, are left out.", "A reflectance is a flat surface's at normal incidence, and the colour is that of its mirror reflection in daylight. They and ε are means over polarisations. The film is free-standing and has that mean ε, and the sunlight is AM1.5G. The sphere is far smaller than the wavelength, and a value for a range is a mean over photon energy.", "r²SCAN puts the filled d bands of Au too high, so any transitions from them begin too low, in a true metal by some tenths of an eV. r²SCAN misplaces the f levels of La, so the transitions from or to them are unreliable.", "The lowest plasmon is taken as the first energy at which ε₁ rises through zero with an ε₂ under 2, or under 5 if that zero is sharp. The strongest peak of energy loss can lie far higher. Over 8 eV ε₁ often grazes zero, so the plasmon can be many eV wide, and another zero could have counted. Its energy hasn't been tested against measurement."], "structure": {"cell": {"a": 4.329, "c": 11.048}, "sites": [["La", "2g", 0, 0.5, 0.2553], ["Ag", "1a", 0, 0, 0], ["Au", "1b", 0.5, 0.5, 0], ["Au", "2g", 0, 0.5, 0.6356], ["Zn", "1c", 0.5, 0.5, 0.5], ["Zn", "1d", 0, 0, 0.5], ["Zn", "2g", 0, 0.5, 0.868]], "relaxed_in": "r²SCAN", "starting_structure": "a calculated one from the Alexandria database"}, "values": {"unscreened_plasma_energy_of_free_electrons_eV": 4.65, "least_unscreened_plasma_energy_over_polarisations_eV": 3.3, "polarisation_of_plasmon_and_onset": "across c", "lowest_plasmon_eV": 10.8, "interband_onset_eV": null, "reflectance_percent": {"450 nm": 52, "550 nm": 65, "633 nm": 65, "650 nm": 66}, "permittivity_at_633_nm": {"ε1": -9.2, "ε2": 12}, "interband_ε2": {"0.5 eV": 103, "0.75 eV": 60, "1 eV": 37, "1.25 eV": 25, "1.5 eV": 17, "2 eV": 12, "3 eV": 7.3, "5 eV": 7.9}, "plasmonic_quality_−ε1/ε2_at_633_nm": 0.75, "colour_CIELAB": {"L*": 84, "a*": -1, "b*": 11, "C*": 11}, "sunlight_absorbed_by_an_opaque_piece_percent": 30, "daylight_through_a_10_nm_film_percent": 37, "width_of_hyperbolic_range_eV": 0.0, "absorption_of_a_small_sphere_in_water_um2_per_um3": {"400 to 700 nm": 28, "700 to 1350 nm": 4.0}, "mean_interband_ε2_from_800_to_2500_nm": 44}, "ground_state": {"method": "r²SCAN", "program": "dft", "energy_above_hull_meV_per_atom": 17, "magnetic_order": "none"}, "notes_on_the_results": {"notes": ["The free electrons' plasma energy is 4.65 eV (5.2 across c and 3.3 along c). The plasmon is given for light polarised across c, where the crystal conducts best. That polarisation's ε₁ first rises through zero at 4.02 eV, but with an ε₂ of 5.4 that is too damped to count as a plasmon. The lowest zero that is sharp, or has little loss, is the plasmon at 10.80 eV.", "Up to 8 eV, the mean ε₂ of the transitions between bands has a local peak of 7.9 at 4.9 eV. For light polarised across c, the ε₂ of the transitions between bands is already over 1 at 0.3 eV, the lowest energy that is looked at, so no onset is given. A clear window, in which it stays under 1 just above the plasmon, is looked for only where the plasmon lies under 5 eV.", "Between 0.5 and 5 eV, a small sphere of it in water absorbs with its most prominent peak at 3.68 eV, where its cross-section for each volume is 57 μm² per μm³ and ε is −1.7 + 5.3i for the polarisation that absorbs most. The sphere's plasmon needs ε₁ near −3.5 and a small ε₂.", "From 3.17 eV to 4.01 eV, ε₁ is negative for one polarisation and positive for another, and that is the widest of several such stretches. But to count as hyperbolic it has to be larger in size than ε₂ in both, and no such range is 0.05 eV wide. Within that stretch it comes nearest at 3.72 eV, where ε is −1.4 + 5.2i across c and 1.7 + 6.1i along c."]}, "run_times": {"this_property": ["r²SCAN single point with independent-particle optics (10 atoms, 294 k-points, 147-point k-mesh for the optics, 162 bands, k·p interpolation between the k-points): 2.0 min on 4 vCPUs (AMD EPYC)."]}}